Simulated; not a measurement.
{"formula": "CoPSe", "space_group": "Pca2_1", "property": "relaxed structure and formation energy", "method": {"name": "r²SCAN", "program": "dft", "known_error": "On compounds other than oxides and halides in our tests, it missed measured formation enthalpies by 0.06 eV per atom and volumes by 1.6% on average. Its competing phases and elements may have used any of our builds. Put on one zero, their energies agreed within 0.13 meV per atom in nine of ten, but about one magnetic run in fifty ended in another state."}, "notes": ["A learned potential took the relaxation's first steps, and DFT finished it. No distortion of lower symmetry was looked for, except any that an order of spins or orbitals brings, so the crystal may be unstable against one.", "The hull is built from a list of measured and predicted phases of these elements, in the same method. Most of those were relaxed by a learned potential and then loosely by DFT, which in a few left the potential's cell as it was.", "In our tests the cohesive energies of 22 transition metals missed by 0.4 eV per atom on average, and a compound carries its elements' errors in proportion."], "values": {"formation_energy_eV_per_atom": -0.455, "energy_above_hull_meV_per_atom": 22, "cohesive_energy_eV_per_atom": 4.0, "band_gap_eV": 1.07, "gap_is_direct": false, "least_direct_gap_eV": 1.46, "density_g_per_cm3": 6.43, "volume_Å3_per_atom": 14.53, "magnetic_order": "none", "dimensions_of_bonding": 3, "is_polar": true, "nearest_neighbours_Å": {"Co–P": 2.24, "P–Se": 2.31}, "neighbours": {"Co": "3 P (1 at 2.24, 1 at 2.25 and 1 at 2.26 Å) and 3 Se (1 at 2.39, 1 at 2.40 and 1 at 2.42 Å) [CoP₃Se₃ octahedron, angles 82 to 97°]", "P": "3 Co (1 at 2.24, 1 at 2.25 and 1 at 2.26 Å) and 1 Se at 2.31 Å", "Se": "1 P at 2.31 Å and 3 Co (1 at 2.39, 1 at 2.40 and 1 at 2.42 Å)"}, "shortest_distances_of_other_pairs_Å": {"Co–Co": 3.83}, "lowest_mixture_of_other_formulas": [{"formula": "CoP2", "space_group": "P2_1/c", "share_of_atoms": 0.5, "formation_energy_eV_per_atom": -0.519, "structure_is_from": "the Materials Project"}, {"formula": "CoSe2", "space_group": "Pnnm", "share_of_atoms": 0.5, "formation_energy_eV_per_atom": -0.335, "structure_is_from": "the Materials Project"}], "energy_above_that_mixture_meV_per_atom": -28}, "measured": ["Measured on CoPSe (pyrite type, high-pressure modification, Pa-3): density 6.29 g/cm³ (298 K, X-ray density)."], "structure": {"cell": {"a": 5.578, "b": 5.615, "c": 5.566}, "sites": [["Co", "4a", 0.0127, 0.2337, 0], ["P", "4a", 0.12, 0.1228, 0.3755], ["Se", "4a", 0.1176, 0.6371, 0.1126]], "relaxed_in": "r²SCAN", "before_relaxation": {"source": "a calculated one from the Alexandria database", "space_group": "Pca2_1", "cell": {"a": 5.596, "b": 5.629, "c": 5.584}, "sites": [["Co", "4a", 0.0132, 0.2336, 0], ["P", "4a", 0.1217, 0.1217, 0.3735], ["Se", "4a", 0.1185, 0.6363, 0.1131]]}}, "notes_on_the_results": {"notes": ["Through its 3 Se, Co shares corners with 6 Co (Co–Se–Co 115 to 116°). That count leaves out P.", "The formation energy is relative to ferromagnetic fcc Co (lower in r²SCAN than its usual form), black P (measured enthalpies usually start from red P or else from white P, which lies higher) and trigonal Se.", "The crystal lies 22 meV per atom above another structure of this formula, one from the Materials Project in space group Pbca. That structure has a formation energy of −0.477 eV per atom and 14.7 Å³ per atom, and is listed with 24 atoms in its primitive cell. On its own mesh of k-points, that structure's gap is 0.9 eV in r²SCAN (a full calculation, which looks between those k-points, may find it up to 1 eV narrower, or closed). The Materials Project or the COD lists a sample in that space group.", "No moments survive from a start with parallel spins.", "The band gap is indirect, from a point near k = (0.38, 0.37, 0.02) to a point near k = (0, 0.08, 0). The least direct gap lies at a point near k = (0, 0.26, 0). Here k is in the reciprocal axes of the conventional cell.", "At its size, the gap in r²SCAN is typically 20 to 40% too narrow, by our tests, and can be under half the real one."]}, "run_times": {"relaxation_and_ground_state": ["The learned potential PET-OMat, first guess at the structure, which DFT may not use (12 atoms): 10 s on 4 vCPUs (AMD EPYC).", "r²SCAN single point, 2 runs (12 atoms): 18 s (54 k-points, spin-polarised) and 24 s (250 k-points) on 4 vCPUs (AMD EPYC).", "r²SCAN relaxation (12 atoms, 54 k-points, 7 steps): 19 s on 4 vCPUs (AMD EPYC).", "r²SCAN single point with band energies, 3 runs (12 atoms, 54 k-points): from 16 s (bands at 67 k-points) to 27 s (bands at 85 k-points) on 4 vCPUs (AMD EPYC), summing to 64 s.", "Together these used 9.0 vCPU-minutes."]}}